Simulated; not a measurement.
{"what": "Modifying a surface, as before an etch: added O, on bare Ru(10-10)", "coverage": "6 O atoms in the cell, which is 6.5 per nm², or 3/4 for each (1×1) cell of the unreconstructed face", "series": "The coverage changes, through 1, 2, 4, 6, 8, 12, 16 and 24 in the cell.", "method": "Plane-wave PAW DFT in our DFT code, with a smooth cutoff centred on 570 eV, a shifted 3×4 mesh, a dipole correction, and Gaussian smearing of 0.2 eV, extrapolated to zero. Slabs and gases were relaxed in r²SCAN+rVV10. RPBE and rev-vdW-DF2 are single points on the r²SCAN+rVV10 structures and lattice, and of those only rev-vdW-DF2 has dispersion. The cell keeps the untreated lattice, so a modified layer can be strained. Energies have no zero-point, thermal or spin–orbit terms, and none is a barrier. Each slab's energy had a search for lower electronic states, spin-polarised ones included. Each gas is the lowest of a few shapes, in each functional's own lowest spin, which needn't be the measured ground state.", "starting_surface": "Ru₆₄, over 91.7 Å². The slab was cut from the bulk crystal, with 8 atomic layers. The lowest 2 are held at the bulk's places.", "search": "Basin hopping with short anneals, on the learned potentials PET-MAD-XS and PET-MAD-S (1.6), which have no spin, tried 8,540 structures, with the added atoms on the surface, in its bonds and beneath it. The lowest structures with other added elements were also tried here, first on a learned potential. The surface's own atoms could move, but none was added or lost. A structure didn't count if a molecule had come off, if two like added atoms had bonded, if one lay among the held atoms, or if it stood over 6 Å above the starting top. DFT calculated 16 of them and relaxed 8, with PET-MAD-S choosing the optimiser's steps. The lowest in this cell needn't be the real surface's form, nor one that it can reach.", "known_errors": "This kind's check against measurements passed for structures, and missed for energies and levels. In r²SCAN+rVV10, 25 bond lengths of adatoms on metals, Si and Ge were off by a mean 1.3% (0.03 Å), and the commonest site was right in all 30 layers, though for I on Ni(100) the lowest structure was a rebuilt one, and not the measured overlayer. It overbound H, O, Cl and I on metals by a mean 12% of the bond to the free atom (0.41 eV in 14 cases, against a mark of 8%), and by 28% in the four with a halogen. On those 14, rev-vdW-DF2 erred by 12% and RPBE by 5%. They take the lowest calculated coverage, which can be below the measured one. In r²SCAN+rVV10, eight changes of a work function, ionisation energy or electron affinity were off by a mean 38% (0.51 eV, against a mark of 25%), and 11 of 12 measured signs were right. The largest error was 87% (2.6 eV), for O on diamond, where the search found a rebuilt layer that the real surface needn't have. Against nine measured enthalpies of reactions among main-group gases, the bare electronic energies were off by a mean 2% (0.16 eV) in r²SCAN+rVV10, 8% in RPBE, 5% in rev-vdW-DF2 and 2% in HSE06. Against four of tungsten's fluorides, which also lack spin–orbit coupling, r²SCAN+rVV10 overbound by a mean 7% (0.9 eV). Removal energies haven't been checked against measurements, and aren't etch rates. They can jump by several eV between coverages, with how well the hole heals. Of about 1,600 whose remaining atoms another calculation also reached, a fifth were over 10% lower with the rest in its lowest known form. RPBE's removal energies can be far below the others'. In one test each on Si, TiN and HfO₂, relaxing the slabs in RPBE at its own volume raised them by 1, 5 and 19% (up to 0.65 eV), which closed under a fifth of that difference. A second search, twice as hard and from another seed, ended over 0.05 eV a cell above or below the first in 3 of 78 plain overlayers, and in 33 of 76 rebuilt layers. Those 33 differed by a median 3% of the mean reaction energy (0.04 eV), and four by over 10%. On the same structures and one k-point, VASP differed from our DFT code by a mean 0.7% in both 173 reaction energies (0.01 eV) and 100 removal energies (0.03 eV).", "doubts": ["Some of these results are doubtful; see the notes after them."], "lowest_structure_in_r²SCAN+rVV10": "The added atoms lie on the surface, and break none of its back bonds.", "reaction_energies_eV (negative is downhill)": [{"reaction": "1/2 O₂(g) → O(surface)", "mean_from_the_starting_surface": {"r²SCAN+rVV10": -2.86, "RPBE": -2.3, "rev-vdW-DF2": -2.81}, "methods_on_its_sign": "they agree", "mean_from_4_to_6_in_the_cell": {"r²SCAN+rVV10": -2.63, "RPBE": -2.05, "rev-vdW-DF2": -2.57}}, {"reaction": "O(g) → O(surface)", "mean_from_the_starting_surface": {"r²SCAN+rVV10": -5.69, "RPBE": -5.2, "rev-vdW-DF2": -5.89}, "methods_on_its_sign": "they agree"}, {"reaction": "H₂O(g) → O(surface) + H₂(g)", "mean_from_the_starting_surface": {"r²SCAN+rVV10": -0.38, "RPBE": 0.06, "rev-vdW-DF2": -0.38}, "methods_on_its_sign": "they disagree, though the two with dispersion agree"}], "taking_off_an_atom": {"about": "The energy to take one atom of the surface into the gas, alone or with ligands from within 5 Å. PET-MAD-S ranked up to 12 unlike atoms that have enough within that reach, mostly with only their own and the nearest others, and DFT relaxed what the easiest of those left behind. That had no further search, so each value is an upper bound on its reaction's energy in this cell. A lone atom was taken from a modified site. Bonds and moves are net changes, since a like atom can drop into the hole. Only these products were tried.", "from_this_surface": [{"leaves_as": "Ru(g)", "its_unpaired_electrons_in_r²SCAN+rVV10": 4, "energy_eV": {"r²SCAN+rVV10": 7.98, "RPBE": 6.81, "rev-vdW-DF2": 8.36}, "methods_on_the_sign": "they agree", "bonds_cut": {"Ru–Ru": 10, "Ru–O": 1}, "atoms_tried": 9, "largest_move_of_the_rest_Å": 0.32, "doubts": ["Some of these results are doubtful; see the notes after them."], "notes_on_the_results": {"doubts": ["It's magnetic in r²SCAN+rVV10 (6.7 μB over all atoms) but hardly or not at all in RPBE, so that may be r²SCAN's known excess of magnetism."]}}, {"leaves_as": "RuO₃(g)", "its_unpaired_electrons_in_r²SCAN+rVV10": 0, "energy_eV": {"r²SCAN+rVV10": 8.68, "RPBE": 5.89, "rev-vdW-DF2": 7.89}, "methods_on_the_sign": "they agree", "bonds_cut": {"Ru–Ru": 7, "Ru–O": 7}, "its_ligands": "It had 2 of its 3 ligands, and took 1 from other atoms.", "atoms_tried": 12, "largest_move_of_the_rest_Å": 0.21, "doubts": ["Some of these results are doubtful; see the notes after them."], "notes_on_the_results": {"doubts": ["It's magnetic in r²SCAN+rVV10 (10.0 μB over all atoms) but hardly or not at all in RPBE, so that may be r²SCAN's known excess of magnetism."]}}, {"leaves_as": "RuO₄(g)", "its_unpaired_electrons_in_r²SCAN+rVV10": 0, "energy_eV": {"r²SCAN+rVV10": 9.74, "RPBE": 6.46, "rev-vdW-DF2": 8.81}, "methods_on_the_sign": "they agree", "bonds_cut": {"Ru–Ru": 7, "Ru–O": 10}, "its_ligands": "It had 2 of its 4 ligands, and took 2 from other atoms.", "atoms_tried": 12, "largest_move_of_the_rest_Å": 0.19, "doubts": ["Some of these results are doubtful; see the notes after them."], "notes_on_the_results": {"doubts": ["It's magnetic in r²SCAN+rVV10 (11.4 μB over all atoms) but hardly or not at all in RPBE, so that may be r²SCAN's known excess of magnetism."]}}], "from_the_starting_surface": [{"leaves_as": "Ru(g)", "its_unpaired_electrons_in_r²SCAN+rVV10": 4, "energy_eV": {"r²SCAN+rVV10": 7.91, "RPBE": 6.92, "rev-vdW-DF2": 8.22}, "methods_on_the_sign": "they agree", "bonds_cut": {"Ru–Ru": 8}, "atoms_tried": 3, "largest_move_of_the_rest_Å": 0.07, "doubts": ["Some of these results are doubtful; see the notes after them."], "notes_on_the_results": {"doubts": ["It's magnetic in r²SCAN+rVV10 (13.0 μB over all atoms) but hardly or not at all in RPBE, so that may be r²SCAN's known excess of magnetism.", "In r²SCAN+rVV10 the program warned of: unconfirmed state.", "In RPBE the program warned of: unconfirmed state.", "In rev-vdW-DF2 the program warned of: unconfirmed state."]}}]}, "the_modified_layer": {"about": "All in r²SCAN+rVV10, as means over each group. For the surface's own atoms, two numbers are the values before and after the modification. Bonds are judged by distance. A back bond joins two of the starting surface's atoms, other than H and terminal groups, and counts as broken once it's 25% longer or another atom has gone into it. ICOHP (more negative for a stronger covalent bond, and not a bond energy) and the bond order ICOBI come from our DFT code's own, still provisional projection, and compare only between bonds of the same elements. Bader's charges are left out where their basins are in doubt. Löwdin's depend on the projection, and show only trends.", "added_atoms": [{"atoms": "6 O, bonded to 3 Ru", "height_over_those_Å": 1.22, "Bader_charge_e": -0.87, "Löwdin_charge_e": -0.63, "O–Ru": {"length_Å": 2.008, "range_Å": [1.94, 2.04], "ICOHP_eV": -3.38, "ICOBI": 0.47}}], "lowest_and_highest_added_atom_over_the_starting_top_Å": [0.99, 1.11], "mean_distance_to_the_nearest_like_added_atom_Å": {"O": 2.92}, "the_surface's_atoms": [{"atoms": "10 Ru, bonded to 1 O of the added atoms", "rise_Å": 0.02, "Bader_charge_e": [-0.04, 0.28], "change_of_Löwdin_charge_e": 0.23, "size_of_the_Hirshfeld_moment_μB": [0.3, 0.04], "back_bonds_an_atom": {"before": 9.2, "kept": 9.2}, "kept_back_bonds": {"to": "Ru", "length_Å": [2.637, 2.654], "ICOHP_eV": [-1.59, -1.46], "ICOBI": [0.354, 0.326]}}, {"atoms": "4 Ru, bonded to 2 O of the added atoms", "rise_Å": 0.09, "Bader_charge_e": [-0.04, 0.53], "change_of_Löwdin_charge_e": 0.41, "size_of_the_Hirshfeld_moment_μB": [0.75, 0.02], "back_bonds_an_atom": {"before": 8.0, "kept": 8.0}, "kept_back_bonds": {"to": "Ru", "length_Å": [2.627, 2.667], "ICOHP_eV": [-1.64, -1.36], "ICOBI": [0.386, 0.33]}}], "broken_back_bonds_in_the_cell": 0, "the_cell's_net_and_summed_absolute_moments_μB": {"before": [-0.0, 13.8], "after": [0.02, 6.9], "note": "6.0 of that last sum lies on the held atoms at the slab's back, and not in the modified layer."}}, "levels_eV": {"work_function_before_and_after": {"r²SCAN+rVV10": [4.86, 5.68], "RPBE": [4.57, 5.37], "rev-vdW-DF2": [5.01, 5.81]}, "its_change": {"r²SCAN+rVV10": 0.82, "RPBE": 0.8, "rev-vdW-DF2": 0.8}}, "other_structures": {"others_that_r²SCAN+rVV10_relaxed_to_within_0.01_to_0.2_eV_a_cell": 6}, "structure": {"about": "Relaxed in r²SCAN+rVV10, in Cartesian Å, and without its 32 deepest atoms.", "cell": [[10.788, 0.0, 0.0], [0.0, 8.504, 0.0], [0.0, 0.0, 27.0]], "added": ["O 9.52 6.23 10.75", "O 6.73 1.96 10.72", "O 1.40 8.46 10.68", "O 3.95 2.21 10.65", "O 6.68 6.50 10.64", "O 9.54 2.22 10.63"], "others": ["Ru 8.24 7.43 9.74", "Ru 5.48 3.18 9.73", "Ru 7.98 3.17 9.73", "Ru 2.77 7.44 9.71", "Ru 10.73 7.46 9.70", "Ru 5.25 7.43 9.70", "Ru 0.13 3.21 9.67", "Ru 2.62 3.24 9.67", "Ru 6.73 5.32 8.99", "Ru 9.47 5.31 8.97", "Ru 4.06 1.07 8.96", "Ru 6.74 1.02 8.96", "Ru 9.43 1.08 8.94", "Ru 4.01 5.30 8.94", "Ru 1.37 5.30 8.94", "Ru 1.35 1.00 8.92", "Ru 1.36 3.15 7.42", "Ru 4.04 7.45 7.42", "Ru 6.74 3.20 7.42", "Ru 9.44 7.46 7.41", "Ru 6.75 7.46 7.39", "Ru 9.44 3.23 7.38", "Ru 4.05 3.19 7.36", "Ru 1.34 7.41 7.36", "Ru 8.08 5.33 6.67", "Ru 5.39 1.07 6.66", "Ru 5.40 5.32 6.66", "Ru 8.10 1.08 6.66", "Ru 10.79 1.06 6.66", "Ru 2.70 1.06 6.66", "Ru 0.00 5.31 6.64", "Ru 2.70 5.32 6.64"]}, "notes_on_the_results": {"doubts": ["It's magnetic in r²SCAN+rVV10 (6.9 μB over all atoms) but hardly or not at all in RPBE, so that may be r²SCAN's known excess of magnetism.", "Of the starting surface: It's magnetic in r²SCAN+rVV10 (13.8 μB over all atoms) but hardly or not at all in RPBE, so that may be r²SCAN's known excess of magnetism."]}, "run_times": ["r²SCAN+rVV10 relaxation of the starting surface in our DFT code, with other functionals' single points (64 atoms): 5,924 s on 16 vCPUs (AMD EPYC).", "r²SCAN+rVV10 relaxations of a gas in our DFT code, with other functionals' single points, 7 runs (1 to 5 atoms): 29 to 1,510 s each on 8 vCPUs (AMD EPYC).", "relaxations with the treatment undone, on the learned potential PET-MAD-S (1.6): 33 s on 32 vCPUs (AMD EPYC).", "r²SCAN+rVV10 relaxations of the surfaces that products leave behind, in our DFT code, with other functionals' single points, 2 runs (63 to 66 atoms): 2,002 to 10,731 s each on 32 vCPUs (AMD EPYC).", "basin hopping on the learned potentials PET-MAD-XS and PET-MAD-S (1.6), 2 runs (70 atoms): 531 to 826 s each on 16 vCPUs (AMD EPYC, Intel Xeon).", "r²SCAN+rVV10 relaxations of a coverage's candidates in our DFT code, with other functionals' single points (70 atoms): 8,805 s on 32 vCPUs (AMD EPYC).", "relaxations with a learned potential, and not DFT (70 atoms): 2 s on one shared H100."]}